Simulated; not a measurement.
{"formula": "CaZn2(OH)6·2H2O", "space_group": "P2_1/c", "property": "electronic permittivity and Born charges", "method": {"name": "HSE06 perturbation theory, with the ions held, on the structure from r²SCAN", "program": "dft", "known_error": "In our tests of HSE06 on 19 crystals without moments, the electronic permittivity was typically 2% from the measured one, and at worst 35% too low, but no tested crystal was molecular or hydrogen-bonded."}, "notes": ["The indices and the reflectance, at normal incidence, hold well below the gap and above the vibrations, and the polarisability is by Clausius and Mossotti's relation. A single permittivity is a mean over directions, and the single index and the reflectance follow from the mean electronic permittivity. The principal indices are listed lowest first, and the birefringence is their spread.", "Tensors have x along a and y in the plane of a and b, and a Born tensor is that of the atom at its site's listed position, with a row for each direction of the field. An element's sites are numbered in the structure's order.", "The structure's stability wasn't tested in HSE06.", "The remaining notes are on the crystal's structure and ground state.", "The gap in r²SCAN is typically 20 to 30% too narrow, by our tests."], "caution": "The crystal's structure or ground state is in some doubt; see the notes after the results.", "values": {"electronic_permittivity": 2.43, "refractive_index": 1.56, "principal_refractive_indices": [1.541, 1.563, 1.568], "birefringence": 0.026, "reflectance_below_the_gap": 0.047, "electronic_polarisability_Å3_per_formula_unit": 14.9, "electronic_permittivity_tensor": [[2.46, 0, 0.01], [0, 2.44, 0], [0.01, 0, 2.38]], "born_charges_e": [{"site": "Ca", "mean": 2.31, "tensor": [[2.42, 0.1, 0.01], [0.04, 2.26, -0.08], [-0.03, -0.05, 2.24]]}, {"site": "Zn", "mean": 1.93, "tensor": [[1.93, 0.04, -0.07], [-0.04, 1.9, -0.01], [-0.07, -0.12, 1.94]]}, {"site": "O1", "mean": -1.33, "tensor": [[-1.48, 0.29, -0.1], [0.21, -1.3, 0.13], [-0.13, 0.07, -1.21]]}, {"site": "O2", "mean": -1.52, "tensor": [[-1.7, 0.01, -0.06], [0.02, -1.51, 0.13], [-0.04, 0.11, -1.34]]}, {"site": "O3", "mean": -1.39, "tensor": [[-1.49, -0.08, -0.12], [-0.12, -1.59, 0.07], [-0.11, 0, -1.08]]}, {"site": "O4", "mean": -1.56, "tensor": [[-1.45, 0.01, 0.02], [0.08, -1.67, 0.1], [0.03, 0.15, -1.57]]}, {"site": "H1", "mean": 0.69, "tensor": [[0.61, 0.61, -0.02], [0.54, 1.12, -0.02], [-0.01, 0, 0.34]]}, {"site": "H2", "mean": 0.49, "tensor": [[0.31, -0.03, 0.17], [-0.04, 0.34, -0.06], [0.1, -0.06, 0.82]]}, {"site": "H3", "mean": 0.64, "tensor": [[1.33, 0, 0.16], [0.05, 0.25, -0.01], [0.2, 0, 0.35]]}, {"site": "H4", "mean": 0.33, "tensor": [[0.33, -0.03, 0.06], [-0.02, 0.33, -0.02], [0.08, 0.02, 0.32]]}, {"site": "H5", "mean": 0.56, "tensor": [[0.4, 0.31, -0.04], [0.43, 1.0, -0.14], [-0.03, -0.1, 0.29]]}]}, "structure": {"cell": {"a": 6.357, "b": 10.862, "c": 5.749, "beta": 103.16}, "sites": [["Ca", "2a", 0, 0, 0], ["Zn", "4e", 0.4646, 0.1673, 0.8384], ["O", "4e", 0.0356, 0.6568, 0.2262], ["O", "4e", 0.1589, 0.1288, 0.7637], ["O", "4e", 0.3446, 0.542, 0.7463], ["O", "4e", 0.4649, 0.6786, 0.3066], ["H", "4e", 0.0331, 0.2398, 0.2732], ["H", "4e", 0.101, 0.1218, 0.5921], ["H", "4e", 0.1927, 0.6697, 0.2417], ["H", "4e", 0.3344, 0.5547, 0.9093], ["H", "4e", 0.4646, 0.1034, 0.2353]], "relaxed_in": "r²SCAN", "starting_structure": "a calculated one from the Materials Project"}, "ground_state": {"method": "r²SCAN", "program": "dft", "energy_above_hull_meV_per_atom": 0, "magnetic_order": "none"}, "notes_on_the_results": {"notes": ["The remaining notes are on the crystal's structure and ground state.", "Learned potentials relaxed some other structures of this formula and put them higher, and DFT didn't calculate them, so one may still be lower."]}, "run_times": {"this_property": ["HSE06 single point (42 atoms, 8 k-points): 23 s on 16 vCPUs (Intel Xeon).", "HSE06 DFPT permittivity and Born charges with their ground state (42 atoms, 8 k-points, further k-points of its own for the field's response): 91 s on 16 vCPUs (Intel Xeon).", "Together these used 30 vCPU-minutes."]}}